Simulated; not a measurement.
{"formula": "Y2RuIr3Ge4", "space_group": "P-4m2", "property": "orbital make-up of the electronic states", "method": {"name": "r²SCAN, with Löwdin's projections of the states", "program": "our DFT code", "known_error": "In our tests on 61 crystals, our DFT code and VASP agreed within 0.05 eV on a centre and 1 point on a share nine times in ten, but another choice of orbitals often changes a share by 10 to 60% of itself, and typically moves a centre by 0.1 eV, or by 0.3 for an early metal's d and 0.7 for a metal's p."}, "notes": ["Our DFT code projects the states on free atoms' orbitals, made orthogonal by Löwdin's method, and our own script averages over energy, so counts and shares are approximate.", "A shell's centre is the mean energy of the middle 80% of its filled states, over all its element's atoms, and its marks are the means around their 10% and 90% points. Its count includes its share of the bonds, so a formally empty shell has one too.", "Energies are from the Fermi level, and states are counted down to −12 eV, or −17 for Y 4d, Ge 4s and Ge 4p. A shell may have gaps between its marks, so its centre is a mean and needn't be a level. Weight in a distant band can pull a mark far out, and the centre too.", "Densities of states are of both spins, and are converged to about 5%, except beside narrow peaks and in dips. Those at the Fermi level are averaged over about 0.1 eV, so beside a steep edge they take in its tail.", "The rest of the states lies in shells that aren't named, such as most elements' outer s, or in no orbital, as between the atoms. Most metals' empty p shells aren't projected on, so their neighbours' counts and shares take in part of that weight.", "The d shell of Y is wide enough to take in part of the neighbours' states, so its weight in the filled states and at the Fermi level can be too high.", "These states are calculated without spin–orbit coupling, which would split Ir 5d."], "values": {"filled_shells": {"Y 4d": {"electrons_per_atom": 1.9, "centre_eV": -2.77, "lower_mark_eV": -8.1, "upper_mark_eV": -0.3}, "Ru 4d": {"electrons_per_atom": 7.5, "centre_eV": -2.25, "lower_mark_eV": -4.9, "upper_mark_eV": -0.8}, "Ir 5d": {"electrons_per_atom": 8.1, "centre_eV": -3.14, "lower_mark_eV": -5.5, "upper_mark_eV": -1.3}, "Ge 4s": {"electrons_per_atom": 1.3, "centre_eV": -9.62, "lower_mark_eV": -11.3, "upper_mark_eV": -4.8}, "Ge 4p": {"electrons_per_atom": 2.8, "centre_eV": -4.08, "lower_mark_eV": -6.7, "upper_mark_eV": -0.9}}, "states_at_the_fermi_level_per_eV_per_atom": 0.44, "mean_states_per_eV_per_atom_in_ranges_from_the_fermi_level": {"−1.5 to 0 eV": 0.61, "−0.3 to 0 eV": 0.47, "0 to 0.3 eV": 0.47, "0 to 1.5 eV": 0.4}, "shares_at_the_fermi_level_percent": {"Y 4d": 27, "Ge 4p": 25, "Ir 5d": 25, "Ru 4d": 11, "Ge 4s": 4, "the rest": 8}, "states_at_the_fermi_level_per_eV_per_atom_of_its_element": {"Y 4d": 0.6, "Ru 4d": 0.48, "Ir 5d": 0.36, "Ge 4s": 0.04, "Ge 4p": 0.28}}, "structure": {"cell": {"a": 4.247, "c": 9.834}, "sites": [["Y", "2g", 0, 0.5, 0.2489], ["Ru", "1a", 0, 0, 0], ["Ir", "1b", 0.5, 0.5, 0], ["Ir", "2g", 0, 0.5, 0.6278], ["Ge", "1c", 0.5, 0.5, 0.5], ["Ge", "1d", 0, 0, 0.5], ["Ge", "2g", 0, 0.5, 0.8736]], "relaxed_in": "r²SCAN", "starting_structure": "a calculated one from the Alexandria database"}, "ground_state": {"method": "r²SCAN", "program": "our DFT code", "energy_above_hull_meV_per_atom": 35, "magnetic_order": "none"}, "notes_on_the_results": {"notes": ["Within 1.5 eV of the Fermi level the density of states, per eV and atom and averaged over about 0.1 eV, is highest (0.72) at −1.30 eV. Within 1.5 eV of the Fermi level it is lowest (0.32) at +0.55 eV."]}, "run_times": {"this_property": ["Our DFT code, r²SCAN single point with density of states (10 atoms, 324 k-points, 1,792-point k-mesh for the density of states): 29 s on 16 vCPUs (AMD EPYC)."]}}